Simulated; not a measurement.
{"formula": "Zr4GaGe", "space_group": "P4/mcc", "property": "electric field gradients and quadrupole couplings", "method": {"name": "r²SCAN", "program": "dft", "known_error": "In our tests on 74 crystals, 83 quadrupole couplings of various elements lay typically 10% from the measured ones, and within 25% four times in five, though small ones can be far off."}, "notes": ["The gradients are for atoms at rest. Vzz is the tensor's principal value of largest size. A coupling is the size of eQVzz/h, for the isotope's tabulated quadrupole moment Q (Stone, IAEA, INDC(NDS)-0833, 2021)."], "caution": "Some of these results are doubtful; see the notes after them.", "values": {"sites": {"Zr": {"Vzz_1e21_V_per_m2": 6.01, "asymmetry": 0.18, "isotope": "91Zr", "quadrupole_coupling_size_MHz": 25.6, "highest_NQR_line_MHz": 7.63}, "Ga": {"Vzz_1e21_V_per_m2": 7.01, "asymmetry": 0.0, "Vzz_axis": "along c (towards a neighbouring Ga)", "isotope": "69Ga", "quadrupole_coupling_size_MHz": 29.0, "highest_NQR_line_MHz": 14.5}, "Ge": {"Vzz_1e21_V_per_m2": 13.7, "asymmetry": 0.0, "isotope": "73Ge", "quadrupole_coupling_size_MHz": 65.1, "highest_NQR_line_MHz": 10.8}}}, "structure": {"cell": {"a": 6.687, "c": 5.418}, "sites": [["Zr", "8m", 0.1554, 0.3458, 0], ["Ga", "2a", 0, 0, 0.25], ["Ge", "2c", 0.5, 0.5, 0.25]], "relaxed_in": "r²SCAN", "starting_structure": "a calculated one from the Alexandria database"}, "ground_state": {"method": "r²SCAN", "program": "dft", "energy_above_hull_meV_per_atom": 9, "magnetic_order": "none"}, "notes_on_the_results": {"notes": ["By Löwdin's projections, Ga's p orbital along the axis of Vzz holds 0.73 electrons, and the two across it 0.97 each on average. These counts move charge from anions to cations, so they compare only between sites with like neighbours, and to about 0.03 electron. In our tests such counts followed large changes of a gradient, but not always those of about 10%.", "At Zr and Ge, a coarser mesh of k-points may change the gradient by up to a quarter, or by 0.04 × 10²¹ V/m² where it is small.", "The remaining notes are on the crystal's structure and ground state.", "The crystal lies 9 meV per atom above another structure of this formula, one built by analogy with a form of Hf₄GaGe, in space group I422."]}, "run_times": {"this_property": ["r²SCAN single point with electric field gradients (12 atoms, 768 k-points): 13 s on 16 vCPUs (AMD EPYC).", "r²SCAN single point with electric field gradients (12 atoms, 360 k-points): 21 s on 4 vCPUs (AMD EPYC).", "r²SCAN single point (12 atoms, 360 k-points): 31 s on 4 vCPUs (AMD EPYC).", "Together these used 6.9 vCPU-minutes."]}}